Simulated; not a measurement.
{"formula": "Gd5Si3", "space_group": "P6_3/mcm", "property": "relaxed structure and ground state", "method": {"name": "r²SCAN+D3", "program": "dft", "in_general": "The crystal is relaxed with density functional theory in a plane-wave PAW code, using r²SCAN+D3, with spin. That is r²SCAN, a meta-GGA functional, with the D3(BJ) correction for dispersion forces. DFT starts from a learned potential's guess (PET-MAD or PET-OMat) where that lies near the starting structure, and from the starting structure too where the guess goes far. A few collinear magnetic orders are tried wherever a moment survives, and the relaxation keeps the starting symmetry unless such an order lowers it. All this is at 0 K, for perfectly ordered crystals, without zero-point energy, spin–orbit coupling or a Hubbard U. D3 adds an attraction between pairs of atoms, whose strength goes by their elements and their numbers of neighbours. It is used with Becke–Johnson damping and without its three-body term. D4 has one, but its pair terms differ too, since they depend on charges and have other fitted numbers. In the binding between layers, chains or molecules, that difference outweighed the triples in about half of 38 crystals that we compared. For some elements the pairs' strength can change abruptly with the number of neighbours, which put steps of up to 75 meV per atom in the energies of their measured crystals as we scaled the cells. Such steps turned up with Cr, Mn, Fe, Co, Ni, Ge, Mo, Tc, Ru, Pd, In, Sn, W, Re, Tl and Pb, though seldom with some of them."}, "structure": {"cell": {"a": 8.568, "c": 6.307}, "sites": [["Gd", "4d", "1/3", "2/3", 0], ["Gd", "6g", 0.2606, 0, 0.25], ["Si", "6g", 0.6159, 0, 0.25]], "relaxed_in": "r²SCAN+D3", "starting_structure": "a measured one from the Crystallography Open Database", "before_relaxation": {"space_group": "P6_3/mcm", "cell": {"a": 8.513, "c": 6.421}, "sites": [["Gd", "4d", "1/3", "2/3", 0], ["Gd", "6g", 0.2424, 0, 0.25], ["Si", "6g", 0.6044, 0, 0.25]]}}, "values": {"volume_Å3_per_atom": 25.06, "density_g_per_cm3": 7.21, "formation_energy_eV_per_atom": -0.752, "band_gap_eV": 0.0, "magnetic_order": "ferromagnetic", "net_spin_moment_μB_per_formula_unit": 38.01, "largest_atomic_spin_moment_μB": 7.31}, "measured": ["Measured at an unlisted temperature: a = 8.513 Å and c = 6.421 Å (Journal of Solid State Chemistry 177, 415, 2004; COD 1533596). The relaxed volume is 0.5% smaller. In the measured cell, the relaxed fractional coordinates put every atom within 0.16 Å of its measured place."], "notes_on_the_results": {"notes": ["Relaxed Gd₅Si₃: space group P6_3/mcm, 16 atoms in the primitive cell, 25.06 Å³ per atom, 7.21 g/cm³", "Neighbours: Gd1 has 6 Si at 3.10 Å and 8 Gd (2 at 3.15 and 6 at 3.58 Å). Gd2 has 5 Si (2 at 2.91, 1 at 3.04 and 2 at 3.33 Å) and 4 Gd at 3.58 Å. Si has 9 Gd at 2.91 to 3.33 Å. The shortest Si–Si distance is 3.73 Å.", "Formation energy: −0.752 eV per atom, from ferromagnetic hcp Gd (space group P6_3/mmc) and Si (space group Fd-3m).", "Magnetism: ferromagnetic, with a net moment of 38.01 μB per formula unit (μ₀M = 2.209 T). The moments within atomic spheres, whose radii are about 0.4 of each atom's shortest bond and so grow with it, are Gd1 7.31, Gd2 7.23, Si −0.18 μB.", "This is the lowest state found from nine collinear starts. On the structure relaxed from parallel spins, rougher runs with fewer k-points give the states these energies in meV per Gd, by the share of pairs that are opposed: parallel, 0; half of Gd1–Gd1 at 3.15 Å, 1/4 of Gd1–Gd2 at 3.58 Å and 1/3 of Gd2–Gd2 at 3.86 Å, +50; none of Gd1–Gd1 at 3.15 Å, 1/3 of Gd1–Gd2 at 3.58 Å and 2/3 of Gd2–Gd2 at 3.86 Å, +53; all of Gd1–Gd1 at 3.15 Å, half of Gd1–Gd2 at 3.58 Å and none of Gd2–Gd2 at 3.86 Å, +55. With each relaxed and with the full k-points, the best other state lies 35 meV per Gd higher. The list leaves out further states, from +83 up.", "Band gap (r²SCAN+D3): none, as the valence and conduction bands overlap, by at least 0.58 eV. The density of states at the Fermi level, averaged over about 0.1 eV, is 0.26 per eV per atom. Its spin polarisation is 91%, in favour of the majority spin."]}, "run_times": {"this_calculation": ["r²SCAN+D3 single point, 3 runs (16 atoms, spin-polarised): from 18 s (36 k-points) to 27 s (96 k-points, light settings) on 4 vCPUs (AMD EPYC), summing to 68 s.", "r²SCAN+D3 single point, 9 runs (spin-polarised): from 13 s (16 atoms, 96 k-points, light settings) to 1.9 min (32 atoms, 144 k-points) on 16 vCPUs, summing to 4.9 min.", "r²SCAN+D3 relaxation, 2 runs (spin-polarised, 6 steps): 28 s (16 atoms, 150 k-points) and 1.8 min (32 atoms, 75 k-points) on 16 vCPUs.", "r²SCAN+D3 single point with band energies, 4 runs (16 atoms, 288 k-points, spin-polarised): from 18 s (bands at 6 k-points) to 84 s (bands at 172 k-points) on 16 vCPUs, summing to 2.5 min.", "s-dftd3, D3 dispersion energies at several volumes (16 atoms): 1 s on 4 vCPUs (AMD EPYC).", "Together these used 2.6 vCPU-hours."]}}